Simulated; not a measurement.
{"formula": "Na3WO4Cl", "space_group": "P4/nmm", "property": "an insulator's optical gap, which is its quasiparticle gap less the exciton's binding", "method": {"name": "G₀W₀ with the Bethe–Salpeter equation, starting from the crystal as relaxed in r²SCAN", "program": "dft", "as_run": ["Optical gap by G₀W₀ and the Bethe–Salpeter equation, in the DFT code, from r²SCAN's states on its structure from r²SCAN. Spin–orbit coupling, phonons and the ions' screening are left out."], "by_quantity": ["optical gap: G₀W₀ and the Bethe–Salpeter equation, for the lowest exciton, which may be dark or indirect"], "in_general": "The lowest singlet exciton's binding energy is taken off G₀W₀'s gap from r²SCAN, which copper can make 1 eV too low. Spin–orbit coupling, phonons and the ions' screening are left out. The result missed 45 measured optical gaps above 3 eV by 0.4 eV on average, against HSE06's 0.8. It was 0.3 eV too high in d⁰ and f⁰ oxides under 5 eV, probably partly because our basis is incomplete, and averaged 0.3 too low above 5 eV. The DFT code calculates the quasiparticle levels and solves the equation. Our own scripts extrapolate both in k-points and basis, subtract the binding from the gap, and use the Wannier–Mott formula for an exciton that is too wide.", "caveats": ["No parameter was fitted to measurement, but r²SCAN is G₀W₀'s usual start here because it came nearest to measured gaps in tests, which may have included this crystal."]}, "notes": ["Optical gap by G₀W₀ and the Bethe–Salpeter equation, in the DFT code, from r²SCAN's states on its structure from r²SCAN. Spin–orbit coupling, phonons and the ions' screening are left out."], "structure": {"origin_choice": 2, "cell": {"a": 7.466, "c": 5.31}, "sites": [["Na", "2c", 0.25, 0.25, 0.3536], ["Na", "4d", 0, 0, 0], ["W", "2b", 0.75, 0.25, 0.5], ["O", "8i", 0.25, 0.5593, 0.298], ["Cl", "2c", 0.25, 0.25, 0.8386]], "relaxed_in": "r²SCAN", "starting_structure": "a measured one from the Crystallography Open Database"}, "values": {"optical_gap_by_G₀W₀_and_the_Bethe–Salpeter_equation_in_eV": 5.6, "energy_of_the_lowest_direct_exciton_by_G₀W₀_and_the_Bethe–Salpeter_equation_in_eV": 5.62, "excess_of_the_least_direct_gap_over_the_band_gap_by_G₀W₀_before_the_exciton_in_eV": 0.02, "binding_energy_of_the_exciton_that_the_optical_gap_counts_in_eV": 2.11, "band_gap_by_G₀W₀_before_the_exciton_in_eV": 7.71, "is_found_to_have_a_dark_or_weak_lowest_exciton_with_no_bright_line_within_0.4_eV_(counted_as_no_if_its_brightness_isn't_calculated)": true}, "notes_on_the_results": {"notes": ["Band gap by G₀W₀: 7.71 eV, indirect, from A to Γ. The least direct gap is 7.73 eV, at Γ. Other k-points, in another valley or along a flat band, lie so near an edge in energy that whether the gap is direct is too close to tell. Taken at face value, the valence band is 0.02 eV lower at Z than at A. In r²SCAN the valence-band top is at Z, where G₀W₀'s band is too near its own top to tell which is higher.", "On r²SCAN's bands, all moved by one shift, the equation binds the lowest singlet exciton by 2.87 eV below the least direct gap, with an electronic permittivity of 2.35 in the random-phase approximation. G₀W₀ lifts that exciton's states further than the band edge, whose own exciton may overtake it. On G₀W₀'s own levels, by a run on a coarse mesh, the lower of the two is bound by about 2.11 eV, and its brightness isn't known.", "On r²SCAN's bands the lowest singlet is dark or weak, with no bright line within 0.4 eV.", "Optical gap: 5.60 eV, with a numerical error of about 0.26 eV. The binding energy is taken off the band gap, which lies a little under the least direct one.", "Spin–orbit coupling changes r²SCAN's gap by under 0.02 eV, which isn't included."], "on_the_method": {"uncertainty_of_the_calculation": {"optical gap": "0.26 eV"}}}, "run_times": {"this_calculation": ["G₀W₀@r²SCAN quasiparticle energies with their ground state, 5 runs (18 atoms): from 16 s (2 k-points, 744 bands, 100 eV screening cutoff) to 72 s (16 k-points, 744 bands, 100 eV screening cutoff) on 4 vCPUs (Intel Xeon), summing to 3.6 min.", "G₀W₀@r²SCAN quasiparticle energies with their ground state (18 atoms, 2 k-points, 2,903 bands, 260 eV screening cutoff): 85 s on 16 vCPUs (Intel Xeon).", "r²SCAN single point with band energies, 2 runs (18 atoms): 10 s (45 k-points, bands at 2 k-points) and 21 s (175 k-points, bands at 12 k-points) on 4 vCPUs (Intel Xeon).", "r²SCAN single point with band energies (18 atoms, 175 k-points, bands at 53 k-points): 19 s on 16 vCPUs (AMD EPYC).", "r²SCAN DFPT permittivity and Born charges with their ground state (18 atoms, 48 k-points): 43 s on 16 vCPUs (AMD EPYC).", "BSE@r²SCAN singlet and triplet excitons with their ground state and RPA screening, 5 runs (18 atoms): from 32 s (16 k-points, 30 valence and 12 conduction bands, 238 empty bands in the screening, 50 eV screening cutoff) to 2.3 min (64 k-points, 30 valence and 12 conduction bands, 238 empty bands in the screening, 50 eV screening cutoff) on 16 vCPUs, summing to 5.8 min.", "BSE@G₀W₀@r²SCAN singlet exciton with its quasiparticle energies and ground state (18 atoms, 36 k-points, 30 valence and 12 conduction bands, 672 empty bands in the screening, 100 eV screening cutoff): 7.7 min on 16 vCPUs (Intel Xeon).", "r²SCAN+SOC single point with band energies (18 atoms, 45 k-points, with a search for the band edges over many further k-points): 10 s on 16 vCPUs (Intel Xeon).", "Together these used 4.6 vCPU-hours."]}}